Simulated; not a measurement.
{"formula": "IrPdSn4", "space_group": "P4/mmm", "property": "electric field gradients and quadrupole couplings", "method": {"name": "r²SCAN", "program": "our DFT code", "known_error": "These runs use's own PAW data, which differ from the ground state's."}, "notes": ["The gradients are for atoms at rest. Vzz is the tensor's principal value of largest size. A coupling is the size of eQVzz/h, for the isotope's tabulated quadrupole moment Q (Stone, IAEA, INDC(NDS)-0833, 2021).", "Spin–orbit coupling is left out, which can move the gradients at and beside Ir and Sn. In our tests it moved some heavy elements' by next to nothing, and Bi's in Bi₂Se₃ by over half."], "caution": "Some of these results are doubtful; see the notes after them.", "values": {"sites": {"Ir": {"Vzz_1e21_V_per_m2": 3.56, "asymmetry": 0.0, "Vzz_axis": "along c", "isotope": "191Ir", "quadrupole_coupling_size_MHz": 70.2, "highest_NQR_line_MHz": 35.1}, "Pd": {"Vzz_1e21_V_per_m2": -0.57, "asymmetry": 0.0, "isotope": "105Pd", "quadrupole_coupling_size_MHz": 9.14, "highest_NQR_line_MHz": 2.74}, "Sn": {"Vzz_1e21_V_per_m2": 6.11, "asymmetry": 0.96}}}, "structure": {"cell": {"a": 4.538, "c": 6.396}, "sites": [["Ir", "1a", 0, 0, 0], ["Pd", "1d", 0.5, 0.5, 0.5], ["Sn", "4i", 0, 0.5, 0.2467]], "relaxed_in": "r²SCAN", "starting_structure": "a calculated one from the Alexandria database"}, "ground_state": {"method": "r²SCAN", "program": "our DFT code", "energy_above_hull_meV_per_atom": 0, "magnetic_order": "none"}, "notes_on_the_results": {"notes": ["At Ir, a coarser mesh of k-points changes the gradient by 7%.", "By Löwdin's projections in our DFT code, Ir's d orbitals hold 8.24 electrons, and dxy + dx²−y² − (dxz + dyz)/2 − dz² is 0.00, with z along the axis of Vzz. These counts move charge from anions to cations, so they compare only between sites with like neighbours, and to about 0.03 electron. A positive imbalance makes Vzz more positive, but uneven p orbitals, which aren't counted, often outweigh it.", "The gradient at Pd is what is left of large parts that cancel. In our repeats of gradients over 0.3 × 10²¹ V/m² that passed our other checks, our DFT code's and VASP's sizes differed by over a quarter at 3 of 36 sites of Pd.", "The gradient at Ir is less sure than the known error says.", "At Pd and Sn, a coarser mesh of k-points may change the gradient by up to a quarter, or by 0.04 × 10²¹ V/m² where it is small.", "Where the asymmetry is near 1, Vzz's sign and axis say little."]}, "run_times": {"this_property": ["Our DFT code, r²SCAN single point with electric field gradients (6 atoms, 2,916 k-points): 95 s on 4 vCPUs (Intel Xeon).", "Our DFT code, r²SCAN single point with electric field gradients on a coarser k-mesh as a check (6 atoms, 1,372 k-points): 23 s on 4 vCPUs (Intel Xeon).", "Our DFT code, r²SCAN single point (6 atoms, 640 k-points): 14 s on 4 vCPUs (AMD EPYC).", "Together these used 8.8 vCPU-minutes."]}}